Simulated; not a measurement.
{"formula": "InAs", "space_group": "F-43m", "property": "point defect", "of": {"defect": "Pb on In's site"}, "method": {"name": "HSE06 supercell at one k-point, with the atoms relaxed from where r²SCAN+rVV10 left them after a search in PBEsol, and corrected for its size, with r²SCAN+rVV10's changes of energy in a larger supercell of 128 atoms", "program": "VASP 6.6.1, with our DFT code for the band gap and the permittivities, and pydefect 0.10.1 for the correction", "known_error": "This sort of defect wasn't checked systematically, but donors' levels deeper than 0.1 eV were 0.3 eV from measured ones on average, and anion vacancies' 0.5 eV; those tests had no larger supercell and no relaxation in the hybrid. This method failed a later check on impurities in Ge, which was that check's only host with a gap under 1 eV. It missed 9 of 19 measured levels, and we allowed at most a fifth. With each missed one put at a band edge, it was off by 31% of the gap on average, and a guess of mid-gap by 24%. That leaves out 11 more, which it hadn't settled or hadn't been run for."}, "notes": ["Charges from +1 to −1 were calculated, in a supercell of 54 atoms whose images lie 12.9 Å apart. There, at one mean-value k-point, away from Γ, VASP relaxed eleven defect structures with PBEsol, and then, with r²SCAN+rVV10, the best at each charge that the defect held. A relaxation stops, often at its first step in the second functional, once it is predicted to gain under 4 meV more in the first or 8 meV in the second, and that gain is counted. One that runs out of steps may have up to 50 meV left. The size correction (after Kumagai and Oba) uses a static permittivity of 14.9, from our DFT code's perturbation theory with r²SCAN. That functional gives this crystal a direct gap of only 0.15 eV, so the permittivity is a rough one, from a coarse k-mesh that avoids the points of high symmetry.", "Spin–orbit coupling is left out, and could move a level in the 6p shell of Pb by half an eV or more, though hardly one in its 6s shell.", "A shallow level's depth isn't the hybrid's own, since the model takes its mass and permittivity from the study in r²SCAN."], "caution": "Some of these results are doubtful; see the notes after them.", "structure": {"cell": {"a": 6.082}, "sites": [["In", "4a", 0, 0, 0], ["As", "4c", 0.25, 0.25, 0.25]], "relaxed_in": "r²SCAN+rVV10", "starting_structure": "a measured one from the Crystallography Open Database"}, "values": {"host_band_gap_eV": 0.43, "stable_charges": [1, 0], "transition_levels": [{"charges": "+1/0", "above_valence_band_eV": 0.43, "below_conduction_band_eV": 0.0, "kind": "shallow donor"}]}, "ground_state": {"method": "r²SCAN+rVV10", "program": "our DFT code", "energy_above_hull_meV_per_atom": 0, "magnetic_order": "none"}, "notes_on_the_results": {"notes": ["VASP then relaxed the perfect cell and three of the defect's structures in HSE06, on the same lattice but without dispersion forces. The perfect cell's atoms hardly moved. The valence-band top is the perfect cell's highest level, moved by r²SCAN's step from its k-point to the true top, and the gap of 0.4 eV is HSE06's by our DFT code.", "With r²SCAN+rVV10, VASP also relaxed the states that are stable or nearly so in a larger supercell, of 128 atoms whose images lie 17.2 Å apart, and corrected them likewise. That changed their energies by 0.00 eV at +1. HSE06 wasn't run in that cell, and its energies at those charges are given the same changes.", "As the Fermi level rises through the gap, the defect's charge goes from +1 to 0. (+1/0) is shallow: no deeper state of its electron was found, and a hydrogen-like model with a calculated band mass of 0.046 free-electron masses binds it by under 0.01 eV. No negative state was found to be stable in the gap.", "Counting from the valence-band top, the study from r²SCAN+rVV10's energies, in the same gap, has (+1/0) shallow, under 0.01 eV from the conduction-band bottom by a hydrogen-like model.", "At a charge of +1, it has 4 As at 2.71 Å, where In had 4 As at 2.63 Å.", "The defect's own relaxation in HSE06 gained 0.00 eV at +1, 0.00 eV at 0 and 0.01 eV at −1.", "With so narrow a gap in r²SCAN the bands are far from parabolic, so the band mass is rough, and so is a shallow level's depth. Only the nearest neighbours are listed, so longer bonds may be left out.", "The functionals r²SCAN+rVV10, HSE06 and DD-RSH-CAM agree that this defect can turn positive (a donor level), and that it is stable at a charge of +1 and 0. A level counts here however deep it is, and needn't dope the crystal. The one level that can be compared is (+1/0): r²SCAN+rVV10, HSE06 and DD-RSH-CAM make it shallow by the same hydrogen-like model, and differ by 2% of the gap. These results aren't independent: each hybrid starts from r²SCAN+rVV10's structures and spins and tries no other charge, and r²SCAN+rVV10 takes HSE06's band edges.", "Across a series of dopants on In's site in this crystal, r²SCAN+rVV10 and HSE06 only partly agree on the trend of the levels that both give as values. Among 14 dopants, 27 pairs of those levels have the same charges and lie at least 5% of the gap apart in some functional, and both put 20 of these pairs in the same order. That leaves out any level that one of them doesn't settle, on which they may agree less. On whether a dopant can turn positive, negative, both or neither anywhere in the gap, they agree for 20 of the 21 whose stable charges both give. DD-RSH-CAM has too few of those levels to be compared.", "The remaining notes are on the crystal's structure and ground state.", "In r²SCAN+rVV10, a gap as narrow as this crystal's is often half the real one, or less."]}, "run_times": {"this_property": ["Our DFT code, r²SCAN single point, 2 runs (2 atoms): 2 s (6×6×6 k-mesh) and 6 s (9×9×9 k-mesh) on 4 vCPUs (AMD EPYC 9R45).", "Our DFT code, r²SCAN single point with band energies, 4 runs (2 atoms, 7×7×7 k-mesh): from 3 s (bands at 2 k-points) to 5 s (bands at 4 k-points) on 4 vCPUs, summing to 16 s.", "Our DFT code, HSE06 single point with band energies, 2 runs (2 atoms, 7×7×7 k-mesh): 5 s (bands at 1 k-point) and 17 s (bands at 2 k-points) on 16 vCPUs (AMD EPYC).", "Our DFT code, r²SCAN DFPT permittivity and Born charges with their ground state (2 atoms, 5×5×5 k-mesh): 16 s on 4 vCPUs (Intel Xeon Platinum 8488C).", "Our DFT code, r²SCAN DFPT Γ-point phonons with their ground state (2 atoms, 5×5×5 k-mesh): 31 s on 4 vCPUs (Intel Xeon Platinum 8259CL).", "pydefect, finite-size charge corrections, 19 runs: 1 to 3 s each on 4 vCPUs (AMD EPYC), summing to 45 s.", "Its runs, timed or not, include those on the perfect crystal, and the semilocal search for the defect's structures."]}}